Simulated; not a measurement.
{"formula": "Y2MgVO6", "space_group": "P2_1/c", "property": "surface energy and band edges", "of": {"face": "(0 0 1)", "terminations": ["1.5 O (out of 2 O), with MgV at 0.42 Å beneath it as cut", "0.5 O (out of 2 O), with Y2O2 at 1.42 Å, 2 O at 2.86 Å, MgV at 3.29 Å, 2 O at 3.72 Å, Y2O2 at 5.16 Å, 2 O at 6.61 Å and MgV at 7.03 Å beneath it as cut"]}, "method": {"name": "r²SCAN+U (U = 1 eV on V) on a slab, with HSE06 for the band edges that are marked so", "program": "dft", "known_error": "Magnets with a gap are untested, and on ten faces of other crystals ionisation energies were on average 0.8 eV too low in r²SCAN and 0.4 eV off in HSE06, and up to 1.7 and 1.1 too low. No slab in those tests had a U."}, "notes": ["The slab was started in the crystal's magnetic order, and no other was tried at the face.", "The band edges are the crystal's own, and leave out the face's states in the gap, which either side may hold.", "The moments are sizes, for each element's outermost atoms, however deep those lie. Each is within a sphere whose radius is about 0.4 of its atom's shortest bond, so a change in that bond at the face changes the value by that alone.", "The cut shares one plane's atoms unevenly between the two sides, and a face that ends in a whole plane can have very different values.", "The cut breaks 18.6 Y–O (2.27 to 2.70 Å), 5.1 Mg–O (2.06 Å) and 5.1 V–O (1.88 to 1.99 Å) bonds per nm², for the two new faces together.", "The slab's two sides differ, so its energy and stress are their means, and any pair of numbers is in the order of the terminations.", "The slab is bare and stoichiometric. A learned potential (PET-OMat) chose its cut and starting positions, from which r²SCAN+U relaxed it, with its middle held. A reconstruction may have been missed.", "The remaining notes are on the crystal's structure and ground state.", "r²SCAN+U can choose the wrong magnetic order, or give one to a crystal that really has none.", "A U can give moments to a compound with one d electron that really has none, as it does the metal SrVO₃, and VO₂, whose ions really pair."], "caution": "Some of these results are doubtful; see the notes after them.", "structure": {"cell": {"a": 5.282, "b": 5.609, "c": 9.129, "beta": 124.96}, "sites": [["Y", "4e", 0.2265, 0.0688, 0.7482], ["Mg", "2a", 0, 0, 0], ["V", "2d", 0.5, 0, 0.5], ["O", "4e", 0.1455, 0.1906, 0.4463], ["O", "4e", 0.2529, 0.7036, 0.4398], ["O", "4e", 0.3708, 0.0366, 0.2623]], "relaxed_in": "r²SCAN+U (U = 1 eV on V)", "starting_structure": "a calculated one from the Alexandria database", "slab": {"atoms": 120, "thickness_A": 22.4, "surface_cell": {"a": 5.28, "b": 11.22, "gamma": 90.0}}}, "values": {"mean_surface_energy_J_per_m2": 1.64, "ionisation_energy_eV": [4.75, 4.86], "electron_affinity_eV": [3.41, 3.51], "ionisation_energy_hse06_eV": [5.82, 5.92], "electron_affinity_hse06_eV": [2.84, 2.95], "filled_surface_states_above_valence_top_eV": 0.38, "mean_tensile_surface_stress_averaged_over_directions_N_per_m": 1.0, "outer_atoms_move_out_from_slab_middle_A": [{"O": {"least": -0.11, "greatest": 0.04}}, {"O": -0.07}], "moment_within_spheres_of_topmost_atoms_μB": [{"V": 0.71}, {"V": 0.75}], "their_moment_within_spheres_in_the_crystal_μB": [{"V": 0.77}, {"V": 0.77}]}, "ground_state": {"method": "r²SCAN+U", "program": "dft", "energy_above_hull_meV_per_atom": 5, "magnetic_order": "antiferromagnetic"}, "notes_on_the_results": {"notes": ["Those differ slightly, which adds to the error of any difference between the runs, and can by itself fail a check.", "In HSE06 the crystal and the slab may have their open shells in different states, so its band edges are less sure.", "In the slab's middle, the orbitals that have a U started from the crystal's own filling. Near its faces they went on from a thinner slab's, which had started from that too. The free atoms were slightly shaken. Some or all of the outer V ions ended in another filling than the crystal's. The outer ions' other fillings weren't searched, and one may lie lower.", "Another cut of this face gives 1.57 J/m², as the mean of its two sides."]}, "run_times": {"this_property": ["The learned potential PET-OMat, first guess at the structure, which DFT may not use (40 atoms): 9 s on 4 vCPUs (Intel Xeon).", "The learned potential PET-OMat, screening and relaxations of candidate slabs, 4 runs: from 94 s (at most 96 atoms, 1 face) to 14 min (at most 200 atoms, 10 faces) on 16 vCPUs (AMD EPYC), summing to 22 min.", "r²SCAN+U relaxation in a fixed cell, 11 runs (spin-polarised): from 81 s (40 atoms, 32 k-points, 6 steps) to 18 min (120 atoms, 10 k-points, cell with vacuum, 8 steps) on 16 vCPUs, summing to 70 min.", "r²SCAN+U relaxation in a fixed cell (240 atoms, 4 k-points, spin-polarised, cell with vacuum, 6 steps): 12 min on 32 vCPUs (AMD EPYC).", "r²SCAN+U single point, 19 runs (spin-polarised): from 34 s (40 atoms, 32 k-points) to 9.8 min (40 atoms, 495 k-points) on 16 vCPUs, summing to 59 min.", "r²SCAN+U single point with band energies, 5 runs (spin-polarised): from 22 s (40 atoms, 16 k-points, bands at 1 k-point) to 20 min (240 atoms, 4 k-points, bands at 14 k-points, cell with vacuum) on 16 vCPUs, summing to 47 min.", "HSE06 single point with band energies (40 atoms, 16 k-points, bands at 5 k-points, spin-polarised): 3.0 min on 16 vCPUs (AMD EPYC).", "HSE06 single point, with its SCF unconverged (160 atoms, 1 k-point, spin-polarised, cell with vacuum): 9.9 min on 32 vCPUs (Intel Xeon).", "HSE06 single point, 3 runs (spin-polarised, cell with vacuum): from 29 min (160 atoms, 1 k-point) to 3.3 h (80 atoms, 8 k-points) on 32 vCPUs (AMD EPYC), summing to 6.2 h.", "HSE06 single point (40 atoms, 12 k-points, spin-polarised, cell with vacuum): 50 min on 16 vCPUs (Intel Xeon).", "r²SCAN+U single point, with its SCF unconverged, 2 runs (120 atoms, spin-polarised, cell with vacuum): 19 min (8 k-points) and 5.0 h (55 k-points) on 32 vCPUs.", "r²SCAN+U single point, 2 runs (120 atoms, spin-polarised, cell with vacuum): 2.0 h (8 k-points) and 4.5 h (55 k-points) on 32 vCPUs (Intel Xeon).", "r²SCAN+U single point, out of memory (120 atoms, 55 k-points, spin-polarised, cell with vacuum): 39 s on 32 vCPUs (Intel Xeon).", "Together these used 655 vCPU-hours.", "These runs were for 4 cuts of its faces together."]}}